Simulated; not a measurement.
{"formula": "RbTa(PO4)2", "space_group": "C2/m", "property": "spin–orbit splittings at the band edges", "method": {"name": "r²SCAN with spin–orbit coupling", "program": "dft", "known_error": "In our tests on 11 semiconductors with no atom heavier than tellurium, r²SCAN's split-off energies were typically 5% under the measured ones (in Carrier and Wei, arXiv:cond-mat/0403409), while its gaps are usually too narrow, and its spin splittings have had only one test against measurement (Sakano et al., arXiv:1205.3005)."}, "notes": ["The bands, and so the gap, were made self-consistent with spin–orbit coupling, with no atom moved.", "The crystal has an inversion, which with time reversal keeps every level twofold, so no band's spins are split.", "Coordinates of k are in the reciprocal axes of the conventional cell.", "The remaining notes are on the crystal's structure and ground state.", "In a wide-gap oxide of Ti, V, Nb, Ta, Mo or W, the gap in r²SCAN is typically 0 to 15% below the measured edge of absorption, by our tests."], "values": {"r²SCAN_gap_without_the_coupling_eV": 3.95, "r²SCAN_gap_with_the_coupling_eV": 3.87, "valence_top_at": "zone-boundary point k = (1, 0, 0)", "conduction_bottom_at": "Γ", "valence_spin_splitting_meV": 0, "valence_spin_splitting_coefficient_α_eV_Å": 0, "conduction_spin_splitting_meV": 0, "conduction_spin_splitting_coefficient_α_eV_Å": 0}, "structure": {"cell": {"a": 8.641, "b": 5.24, "c": 8.418, "beta": 93.38}, "sites": [["Rb", "2a", 0, 0, 0], ["Ta", "2c", 0, 0, 0.5], ["P", "4i", 0.3578, 0, 0.7027], ["O", "4i", 0.2149, 0, 0.5807], ["O", "4i", 0.3182, 0, 0.8708], ["O", "8j", 0.0446, 0.2632, 0.3416]], "relaxed_in": "r²SCAN", "starting_structure": "a calculated one from the Materials Project"}, "ground_state": {"method": "r²SCAN", "program": "dft", "energy_above_hull_meV_per_atom": 0, "magnetic_order": "none"}, "notes_on_the_results": {"notes": ["Without the coupling, the valence edge at the zone-boundary point k = (1, 0, 0) has three levels within 290 meV. With it, the second pair of levels there lies 124 meV lower than the first, and the third 291 meV lower. The closest fit to one threefold level has a split-off energy of 17 meV. That doesn't count as a value, since unrelated levels can fit so small an energy by chance.", "Without the coupling, the conduction edge isn't a threefold level that lies clear of the other bands, so it gets no split-off energy."]}, "run_times": {"this_property": ["r²SCAN+SOC single point with band energies (12 atoms, 48 k-points, with a search for the band edges over many further k-points): 14 s on 16 vCPUs (AMD EPYC)."]}}